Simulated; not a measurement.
{"formula": "Ra2UF8", "space_group": "C2/m", "property": "electric field gradients and quadrupole couplings", "method": {"name": "r²SCAN+U (U = 1 eV on uranium)", "program": "dft", "known_error": "In our tests on 74 crystals, none a known magnet or with a U, 83 quadrupole couplings lay typically 10% from the measured ones, but small ones can be far off, and in four salts with nearly degenerate d orbitals Fe's Mössbauer splittings were mostly 1.6 to 3 times too large."}, "notes": ["The gradients are for atoms at rest. Vzz is the tensor's principal value of largest size. A site's number counts its element's sites in the structure's order.", "Spin–orbit coupling is left out, which can move the gradients at and beside U. In our tests it moved some heavy elements' by next to nothing, and Bi's in Bi₂Se₃ by over half.", "We haven't compared a gradient at Ra with measurement, so the known error doesn't cover it.", "The gradients are those of the magnetic state, whose order, uneven filling of the orbitals or slight distortion can give a site a gradient or an asymmetry that the structure's symmetry forbids. Where it makes a site's atoms differ, the largest is given.", "The remaining notes are on the crystal's structure and ground state.", "Nearly all the compounds of Ra from which the hull is built are copies of like elements' compounds, so a missing competing phase is likelier than usual.", "The ground state's moments on uranium are the spins alone, without the orbital moments that spin–orbit coupling brings. The real moments on uranium, and their order, may be quite different, or they may vanish.", "In our tests on UO₂, CeO₂ and CeF₃, the gap in r²SCAN+U was about 1 to 3 eV too narrow (against the measured gaps in Chen and Kaltsoyannis, J. Phys. Chem. C 126, 11426, 2022; Lukens et al., Chemical Science, 2023; and Itoh et al., Journal of Luminescence, 2009).", "With spin–orbit coupling a gap in r²SCAN+U is usually too narrow, so it needn't be nearer the real one than the gap without.", "r²SCAN+U can choose the wrong magnetic order, or give one to a crystal that really has none."], "caution": "Some of these results are doubtful; see the notes after them.", "structure": {"cell": {"a": 15.511, "b": 4.333, "c": 5.827, "beta": 110.91}, "sites": [["Ra", "4i", 0.3255, 0, 0.3206], ["U", "2a", 0, 0, 0], ["F", "4i", 0.0949, 0, 0.3802], ["F", "4i", 0.128, 0, 0.9196], ["F", "4i", 0.2852, 0, 0.7471], ["F", "4i", 0.4902, 0, 0.1997]], "relaxed_in": "r²SCAN+U (U = 1 eV on uranium)", "starting_structure": "a guess, made by putting other elements into another crystal's structure, with its cell estimated from like compounds, by learned potentials and a fit to DFT's volumes"}, "values": {"sites": {"Ra": {"Vzz_1e21_V_per_m2": 22.3, "asymmetry": 0.98}, "U": {"Vzz_1e21_V_per_m2": null}, "F1": {"Vzz_1e21_V_per_m2": 3.3, "asymmetry": 0.08, "Vzz_axis": "towards a neighbouring U"}, "F2": {"Vzz_1e21_V_per_m2": 3.44, "asymmetry": 0.13, "Vzz_axis": "towards a neighbouring U"}, "F3": {"Vzz_1e21_V_per_m2": 1.23, "asymmetry": 0.09, "Vzz_axis": "towards a neighbouring Ra"}, "F4": {"Vzz_1e21_V_per_m2": 4.37, "asymmetry": 0.19, "Vzz_axis": "along b"}}}, "ground_state": {"method": "r²SCAN+U", "program": "dft", "energy_above_hull_meV_per_atom": 0, "magnetic_order": "ferromagnetic", "kind_of_order_is_decided_in_this_method": false}, "notes_on_the_results": {"notes": ["In 10²¹ V/m², Vzz comes out as +30.0 (asymmetry 0.25) at U. That isn't given as a value, since the f shell may be partly filled, and this calculation can't be relied on for which of its orbitals are filled.", "By Löwdin's projections, F1's p orbital along the axis of Vzz holds 1.80 electrons, and the two across it 1.87 each on average; F2's p orbital along the axis of Vzz holds 1.80 electrons, and the two across it 1.87 each on average; F4's p orbital along the axis of Vzz holds 1.82 electrons, and the two across it 1.88 each on average. These counts move charge from anions to cations, so they compare only between sites with like neighbours, and to about 0.03 electron. In our tests an imbalance of under 0.2 electron followed the gradient poorly.", "Where the asymmetry is near 1, Vzz's sign and axis say little.", "The remaining notes are on the crystal's structure and ground state.", "The magnetic order is undecided, since the lowest states are too close to rank with confidence.", "The electrons with a U may settle in several states, and this is the lowest that a search found in this cell."]}, "run_times": {"this_property": ["r²SCAN+U single point with electric field gradients (11 atoms, 200 k-points, spin-polarised): 31 s on 16 vCPUs (Intel Xeon).", "r²SCAN+U single point (11 atoms, 200 k-points, spin-polarised): 27 s on 16 vCPUs (Intel Xeon).", "Together these used 15 vCPU-minutes."]}}